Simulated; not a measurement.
{"formula": "CeAu3Al7", "space_group": "R-3c", "property": "electric field gradients and quadrupole couplings", "method": {"name": "r²SCAN", "program": "dft", "known_error": "These runs use the DFT code's usual PAW data, as the ground state did."}, "notes": ["The gradients are for atoms at rest. Vzz is the tensor's principal value of largest size. A coupling is the size of eQVzz/h, for the isotope's tabulated quadrupole moment Q (Stone, IAEA, INDC(NDS)-0833, 2021). A site's number counts its element's sites in the structure's order.", "Spin–orbit coupling is left out, which can move the gradients at and beside Ce and Au. In our tests it moved some heavy elements' by next to nothing, and Bi's in Bi₂Se₃ by over half.", "The gradients are those of the magnetic state, whose order, uneven filling of the orbitals or slight distortion can give a site a gradient or an asymmetry that the structure's symmetry forbids. Where it makes a site's atoms differ, the largest is given. An NQR line leaves out the hyperfine field of that order, which would split it.", "The remaining notes are on the crystal's structure and ground state.", "r²SCAN leaves the 4f electron of trivalent Ce at the Fermi level, which can make an insulator a metal. A partly filled 4f shell has several states in r²SCAN, and a calculation can end in one that is up to 0.1 eV per atom above the lowest.", "r²SCAN can give a metal moments that are too large, or that the real one lacks, and can choose the wrong order."], "caution": "Some of these results are doubtful; see the notes after them.", "structure": {"cell": {"a": 8.12, "c": 21.135}, "sites": [["Ce", "6b", 0, 0, 0], ["Au", "18e", 0.3215, 0, 0.25], ["Al", "6a", 0, 0, 0.25], ["Al", "36f", 0.0102, 0.2042, 0.1371]], "relaxed_in": "r²SCAN", "starting_structure": "a measured one from the Crystallography Open Database"}, "values": {"sites": {"Ce": {"Vzz_1e21_V_per_m2": null}, "Au": {"Vzz_1e21_V_per_m2": -7.1, "asymmetry": 0.68, "Vzz_axis": "at 24° to its shortest bond (to Al)", "isotope": "197Au", "quadrupole_coupling_size_MHz": 93.9, "highest_NQR_line_MHz": 50.4}, "Al1": {"Vzz_1e21_V_per_m2": -0.51, "asymmetry": 0.0, "isotope": "27Al", "quadrupole_coupling_size_MHz": 1.81, "highest_NQR_line_MHz": 0.544}, "Al2": {"Vzz_1e21_V_per_m2": 2.21, "asymmetry": 0.72, "isotope": "27Al", "quadrupole_coupling_size_MHz": 7.82, "highest_NQR_line_MHz": 2.17}}}, "ground_state": {"method": "r²SCAN", "program": "dft", "energy_above_hull_meV_per_atom": 20, "magnetic_order": "antiferromagnetic", "kind_of_order_is_decided_in_this_method": false}, "notes_on_the_results": {"notes": ["In 10²¹ V/m², Vzz comes out as +3.12 (asymmetry 0.04) at Ce. That isn't given as a value, since the f shell may be partly filled, and this calculation can't be relied on for which of its orbitals are filled.", "At Au, a coarser mesh of k-points changes the gradient by 6%.", "By Löwdin's projections in the DFT code, Au's d orbitals hold 9.48 electrons, and dxy + dx²−y² − (dxz + dyz)/2 − dz² is −0.01, with z along the axis of Vzz. These counts move charge from anions to cations, so they compare only between sites with like neighbours, and to about 0.03 electron. A positive imbalance makes Vzz more positive, but uneven p orbitals, which aren't counted, often outweigh it.", "The gradient at Au is less sure than the known error says. Those of linear gold(I) were 11 to 38% too small, and those of square-planar gold(III) up to 1.9 mm/s off, most of all where the measured one is near zero.", "At Al1 and Al2, a coarser mesh of k-points may change the gradient by up to a quarter, or by 0.04 × 10²¹ V/m² where it is small.", "The remaining notes are on the crystal's structure and ground state.", "The magnetic order is undecided, since the states that were compared may fill their orbitals differently."]}, "run_times": {"this_property": ["r²SCAN single point with electric field gradients (44 atoms, 140 k-points, spin-polarised): 6.7 min on 16 vCPUs (Intel Xeon).", "r²SCAN single point with electric field gradients on a coarser k-mesh as a check, 3 runs (44 atoms, 72 k-points, spin-polarised): 2.5 to 4.8 min each on 16 vCPUs (Intel Xeon), summing to 11 min.", "r²SCAN search for the lowest filling of the orbitals with electric field gradients on a coarser k-mesh as a check (44 atoms, 72 k-points, spin-polarised): 3.6 min on 16 vCPUs (Intel Xeon).", "r²SCAN single point (44 atoms, 108 k-points, spin-polarised): 6.9 min on 16 vCPUs (AMD EPYC).", "Together these used 7.5 vCPU-hours."]}}